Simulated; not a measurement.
{"formula": "C10H14B2Cl4CuN2O4", "space_group": "P-1", "property": "Bader charges", "method": {"name": "r²SCAN+rVV10, with Bader's analysis of the density", "program": "our DFT code", "known_error": "In our tests on over 100 crystals, our DFT code's and VASP's mean charges of an element differed by 0.01 e in the median, and by about 0.3 e at most, in perchlorates, where our DFT code's match a calculation with all the electrons."}, "notes": ["Sites are numbered by element in the order of the structure's list, and are given only where an element's atoms differ by 0.05 e or more.", "A Bader charge is not an oxidation state: in a salt it's usually smaller, and in an alloy it also counts how the atoms share the space.", "Our own script averages the atoms' charges, and gives any maximum of the density on a bond between two like atoms of a non-metal or metalloid to those atoms.", "The remaining notes are on the crystal's structure and ground state.", "r²SCAN binds monovalent Cu in halides too weakly against divalent Cu and the metal, by 0.3 to 0.5 eV for each Cu atom in our tests against measurement. So it makes the real CuCl, CuBr and CuI unstable, and halides with less Cu too stable.", "Without a U, the gap in r²SCAN+rVV10 of a compound with moments on an open d shell can be several times too narrow.", "r²SCAN+rVV10 can choose the wrong magnetic order, or give one to a crystal that really has none."], "caution": "The crystal's structure or ground state is in some doubt; see the notes after the results.", "values": {"mean_charges_e": {"N": -1.37, "H": 0.34, "Cu": 1.01, "B": 2.31, "C": 0.08, "O": -1.44, "Cl": -0.65}, "charges_of_unlike_sites_e": {"H1": 0.52, "H2": 0.11, "H3": 0.17, "H4": 0.15, "H5": 0.64, "H6": 0.11, "H7": 0.62, "H8": 0.52, "H9": 0.16, "H10": 0.13, "H11": 0.13, "H12": 0.64, "H13": 0.18, "H14": 0.62, "C1": 0.01, "C2": 0.48, "C3": -0.57, "C4": 0.47, "C5": 0.48, "C6": 0.0, "C7": 0.01, "C8": -0.59, "C9": -0.01, "C10": 0.47}, "mean_basin_volumes_Å3": {"N": 13.1, "H": 3.9, "Cu": 11.8, "B": 1.9, "C": 10.7, "O": 17.9, "Cl": 28.8}}, "structure": {"cell": {"a": 9.07, "b": 9.319, "c": 10.762, "alpha": 78.06, "beta": 65, "gamma": 71.87}, "sites": [["N", "2i", 0.0557, 0.0872, 0.3243], ["N", "2i", 0.309, 0.3525, 0.0941], ["H", "2i", 0.0049, 0.0453, 0.2743], ["H", "2i", 0.0425, 0.6282, 0.491], ["H", "2i", 0.0919, 0.5235, 0.1607], ["H", "2i", 0.162, 0.7429, 0.6061], ["H", "2i", 0.2166, 0.4168, 0.6581], ["H", "2i", 0.2103, 0.6387, 0.2768], ["H", "2i", 0.2303, 0.5658, 0.8045], ["H", "2i", 0.2562, 0.3071, 0.048], ["H", "2i", 0.2777, 0.9223, 0.2535], ["H", "2i", 0.3299, 0.7121, 0.8701], ["H", "2i", 0.4154, 0.0186, 0.364], ["H", "2i", 0.4664, 0.6746, 0.4337], ["H", "2i", 0.4707, 0.8154, 0.973], ["H", "2i", 0.518, 0.175, 0.4212], ["Cu", "2i", 0.1335, 0.1156, 0.8977], ["B", "2i", 0.2723, 0.2739, 0.5241], ["B", "2i", 0.4756, 0.4629, 0.7049], ["C", "2i", 0.032, 0.2706, 0.4564], ["C", "2i", 0.0366, 0.7895, 0.607], ["C", "2i", 0.1962, 0.2035, 0.4497], ["C", "2i", 0.2139, 0.0194, 0.3134], ["C", "2i", 0.2166, 0.4767, 0.1614], ["C", "2i", 0.2869, 0.0758, 0.3756], ["C", "2i", 0.2853, 0.5378, 0.224], ["C", "2i", 0.4501, 0.4721, 0.2158], ["C", "2i", 0.4583, 0.6553, 0.8584], ["C", "2i", 0.4678, 0.2852, 0.0824], ["O", "2i", 0.1629, 0.3734, 0.6177], ["O", "2i", 0.3082, 0.5056, 0.7272], ["O", "2i", 0.4135, 0.6321, 0.3921], ["O", "2i", 0.4418, 0.2484, 0.4885], ["Cl", "2i", 0.0028, 0.3063, 0.0473], ["Cl", "2i", 0.1203, 0.8841, 0.0945], ["Cl", "2i", 0.2595, 0.9739, 0.706], ["Cl", "2i", 0.3852, 0.131, 0.876]], "relaxed_in": "r²SCAN+rVV10", "starting_structure": "a measured one from the Crystallography Open Database"}, "ground_state": {"method": "r²SCAN+rVV10", "program": "our DFT code", "energy_above_hull_meV_per_atom": 187, "magnetic_order": "ferromagnetic", "kind_of_order_is_decided_in_this_method": false}, "notes_on_the_results": {"notes": ["The remaining notes are on the crystal's structure and ground state.", "The magnetic order is undecided, since the lowest states are too close to rank with confidence."]}, "run_times": {"this_property": ["Our DFT code, r²SCAN+rVV10 single point with Bader charges (74 atoms, 48 k-points, spin-polarised): 3.2 min on 16 vCPUs (Intel Xeon)."]}}